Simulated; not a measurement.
{"series": "Selective deposition: a layer of each inhibitor on Cu₂O(100) with 5.6 bridging OH per nm² (a model of copper's native oxide)", "what_changes": "the inhibitor", "about": "These values are gathered from the members' own records, and the series may have further members that aren't given here. A pair of members is compared in the methods that have both. The methods disagree on it if two put it in opposite orders, each by more than any stated margin, and it's otherwise too close to tell if one is within that margin. Signs are counted likewise. A percentage is null where the mean size is within the margin. Agreement between methods doesn't show that they're right.", "quantities": [{"quantity": "the energy of adding the first molecule, in eV", "methods_and_checks": ["Plane-wave PAW DFT on slabs in the DFT code, with no zero-point terms. Learned potentials proposed the packings, r²SCAN+rVV10 relaxed them, and any other method is a single point on those. Each energy is that of its own equation, and the full layer is by our own criterion. A lower packing may exist. This method's transition states missed our check against measurements: r²SCAN+rVV10 put 18 of 19, mostly of small molecules on silicon and metals, lower against the gas than experiments do, and was off by 0.38 eV on average (76% of their mean size, or 3.7 decades in a rate at 250 °C), and rev-vdW-DF2 by 0.30 eV (59%). A second check judged r²SCAN+rVV10's mean errors by pass marks that we fixed beforehand. Its measurements are mostly of small molecules, and its desorptions mostly of weakly bound ones, near 200 K. The 55 free-energy barriers to desorption from metals were 22% off, mostly too high, which passes, but is no better than guessing one value for all (rev-vdW-DF2 was 30% off, mostly too low, and misses). Without Au and Ag r²SCAN+rVV10's error is 32%, which would miss. The 31 on bare oxides and graphite were 18% off, which passes (rev-vdW-DF2 was 29% off, and misses). The 20 prefactors of desorption were 1.5 decades off, mostly too high, which only just passes, but is no better than guessing one value for all. The 16 free-energy barriers to a first reaction on metals were 26% off, mostly too low, which misses (rev-vdW-DF2 was 26% off, mostly too low, and misses). The 14 free-energy barriers to a layer's decomposition on metals were 51% off, mostly too high, which misses, and is no better than guessing one value for all (rev-vdW-DF2 was 50% off, and misses). The worst was four times too high, in a perfect layer that left its fragments no free site, and 3 more layers gave no value. The 10 chances that a precursor reacts at a collision were 4.2 decades off, too high in 8, which misses, and is no better than guessing one value for all (rev-vdW-DF2 was 4.0 decades off, too high in 8, and misses). About half of those references are our estimates from the dose that saturates a face, whereas the calculation is for its best site. The 12 chances that H₂ or CH₄ reacts at a collision with a metal were 1.6 decades off, too high in 12, which passes (rev-vdW-DF2 was 1.0 decades off, too high in 10, and passes). The 43 full layers' densities were 27% off, which misses. On metals the outcome was right for 42 of 43 molecules that react on heating, and 18 of 27 that leave whole, which misses. Another 5 of its slowest cases hadn't ended. No rate was checked for a precursor of Mo, Ru or Hf, on a native oxide, or for any precursor on a layer. These are calculated steps on ideal slabs, and no forecast of whether or where a film grows, even where the methods agree. A rule that we built on such steps called 22 of 50 published cases of selective deposition rightly (44%), where always saying “no selectivity” gets 25."], "members": [{"member": "AcOH [acetic acid]", "note": "AcOH + OH* → C₂H₃O₂* + H₂O, up to 5.6 per nm².", "r²SCAN+rVV10": -0.24, "rev-vdW-DF2": -0.17, "optB88-vdW": -0.24, "HSE06-D3(BJ)": -0.31}, {"member": "BuSH [butanethiol]", "note": "BuSH + OH* → C₄H₉S* + H₂O, up to 5.6 per nm².", "r²SCAN+rVV10": -1.26, "rev-vdW-DF2": -1.15, "optB88-vdW": -1.21, "HSE06-D3(BJ)": -1.46}, {"member": "EtOH [ethanol]", "note": "EtOH + OH* → C₂H₅O* + H₂O, up to 5.6 per nm².", "r²SCAN+rVV10": -0.18, "rev-vdW-DF2": -0.14, "optB88-vdW": -0.21, "HSE06-D3(BJ)": -0.2}, {"member": "Hacac [acetylacetone (enol)]", "note": "Hacac + OH* → C₅H₇O₂* + H₂O, up to 2.8 per nm².", "r²SCAN+rVV10": -0.29, "rev-vdW-DF2": -0.12, "optB88-vdW": -0.29, "HSE06-D3(BJ)": -0.29}, {"member": "Si(nPr)(OMe)₃ [trimethoxy(propyl)silane]", "note": "Si(nPr)(OMe)₃ + H* → SiC₅H₁₃O₂* + CH₄O, up to 2.1 per nm². Its own record lists a doubt.", "r²SCAN+rVV10": -0.95, "rev-vdW-DF2": -0.72, "optB88-vdW": -0.93, "HSE06-D3(BJ)": -1.11}, {"member": "SiMe₂(NMe₂)₂ [bis(dimethylamino)dimethylsilane]", "note": "SiMe₂(NMe₂)₂ + H* → SiC₄H₁₂N* + C₂H₇N, up to 1.4 per nm².", "r²SCAN+rVV10": -1.23, "rev-vdW-DF2": -1.04, "optB88-vdW": -1.22, "HSE06-D3(BJ)": -1.37}, {"member": "SiMe₃(NMe₂) [(dimethylamino)trimethylsilane]", "note": "SiMe₃(NMe₂) + H* → SiC₃H₉* + C₂H₇N, up to 2.8 per nm².", "r²SCAN+rVV10": -1.06, "rev-vdW-DF2": -0.91, "optB88-vdW": -1.04, "HSE06-D3(BJ)": -1.21}, {"member": "aniline", "note": "aniline + OH* → C₆H₆N* + H₂O, up to 4.2 per nm².", "r²SCAN+rVV10": -0.31, "rev-vdW-DF2": -0.23, "optB88-vdW": -0.31, "HSE06-D3(BJ)": -0.48}, {"member": "hexyne [3-hexyne]", "note": "hexyne + H* → C₆H₁₁*, up to 2.8 per nm². Its own record lists a doubt.", "r²SCAN+rVV10": -1.74, "rev-vdW-DF2": -1.53, "optB88-vdW": -1.67, "HSE06-D3(BJ)": -1.81}]}, {"quantity": "the mean energy of adding a molecule, up to the full layer, in eV", "methods_and_checks": ["Plane-wave PAW DFT on slabs in the DFT code, with no zero-point terms. Learned potentials proposed the packings, r²SCAN+rVV10 relaxed them, and any other method is a single point on those. Each energy is that of its own equation, and the full layer is by our own criterion. A lower packing may exist. This method's transition states missed our check against measurements: r²SCAN+rVV10 put 18 of 19, mostly of small molecules on silicon and metals, lower against the gas than experiments do, and was off by 0.38 eV on average (76% of their mean size, or 3.7 decades in a rate at 250 °C), and rev-vdW-DF2 by 0.30 eV (59%). A second check judged r²SCAN+rVV10's mean errors by pass marks that we fixed beforehand. Its measurements are mostly of small molecules, and its desorptions mostly of weakly bound ones, near 200 K. The 55 free-energy barriers to desorption from metals were 22% off, mostly too high, which passes, but is no better than guessing one value for all (rev-vdW-DF2 was 30% off, mostly too low, and misses). Without Au and Ag r²SCAN+rVV10's error is 32%, which would miss. The 31 on bare oxides and graphite were 18% off, which passes (rev-vdW-DF2 was 29% off, and misses). The 20 prefactors of desorption were 1.5 decades off, mostly too high, which only just passes, but is no better than guessing one value for all. The 16 free-energy barriers to a first reaction on metals were 26% off, mostly too low, which misses (rev-vdW-DF2 was 26% off, mostly too low, and misses). The 14 free-energy barriers to a layer's decomposition on metals were 51% off, mostly too high, which misses, and is no better than guessing one value for all (rev-vdW-DF2 was 50% off, and misses). The worst was four times too high, in a perfect layer that left its fragments no free site, and 3 more layers gave no value. The 10 chances that a precursor reacts at a collision were 4.2 decades off, too high in 8, which misses, and is no better than guessing one value for all (rev-vdW-DF2 was 4.0 decades off, too high in 8, and misses). About half of those references are our estimates from the dose that saturates a face, whereas the calculation is for its best site. The 12 chances that H₂ or CH₄ reacts at a collision with a metal were 1.6 decades off, too high in 12, which passes (rev-vdW-DF2 was 1.0 decades off, too high in 10, and passes). The 43 full layers' densities were 27% off, which misses. On metals the outcome was right for 42 of 43 molecules that react on heating, and 18 of 27 that leave whole, which misses. Another 5 of its slowest cases hadn't ended. No rate was checked for a precursor of Mo, Ru or Hf, on a native oxide, or for any precursor on a layer. These are calculated steps on ideal slabs, and no forecast of whether or where a film grows, even where the methods agree. A rule that we built on such steps called 22 of 50 published cases of selective deposition rightly (44%), where always saying “no selectivity” gets 25."], "members": [{"member": "AcOH [acetic acid]", "note": "AcOH + OH* → C₂H₃O₂* + H₂O, up to 5.6 per nm².", "r²SCAN+rVV10": -0.23, "rev-vdW-DF2": -0.16, "optB88-vdW": -0.26, "HSE06-D3(BJ)": -0.22}, {"member": "BuSH [butanethiol]", "note": "BuSH + OH* → C₄H₉S* + H₂O, up to 5.6 per nm².", "r²SCAN+rVV10": -1.31, "rev-vdW-DF2": -1.25, "optB88-vdW": -1.36, "HSE06-D3(BJ)": -1.57}, {"member": "EtOH [ethanol]", "note": "EtOH + OH* → C₂H₅O* + H₂O, up to 5.6 per nm².", "r²SCAN+rVV10": -0.2, "rev-vdW-DF2": -0.16, "optB88-vdW": -0.24, "HSE06-D3(BJ)": -0.2}, {"member": "Hacac [acetylacetone (enol)]", "note": "Hacac + OH* → C₅H₇O₂* + H₂O, up to 2.8 per nm².", "r²SCAN+rVV10": -0.35, "rev-vdW-DF2": -0.2, "optB88-vdW": -0.4, "HSE06-D3(BJ)": -0.39}, {"member": "Si(nPr)(OMe)₃ [trimethoxy(propyl)silane]", "note": "Si(nPr)(OMe)₃ + H* → SiC₅H₁₃O₂* + CH₄O, up to 2.1 per nm². Its own record lists a doubt.", "r²SCAN+rVV10": -0.85, "rev-vdW-DF2": -0.66, "optB88-vdW": -0.92, "HSE06-D3(BJ)": -1.02}, {"member": "SiMe₂(NMe₂)₂ [bis(dimethylamino)dimethylsilane]", "note": "SiMe₂(NMe₂)₂ + H* → SiC₄H₁₂N* + C₂H₇N, up to 1.4 per nm².", "r²SCAN+rVV10": -1.29, "rev-vdW-DF2": -1.11, "optB88-vdW": -1.3, "HSE06-D3(BJ)": -1.43}, {"member": "SiMe₃(NMe₂) [(dimethylamino)trimethylsilane]", "note": "SiMe₃(NMe₂) + H* → SiC₃H₉* + C₂H₇N, up to 2.8 per nm².", "r²SCAN+rVV10": -0.97, "rev-vdW-DF2": -0.81, "optB88-vdW": -0.98, "HSE06-D3(BJ)": -1.11}, {"member": "aniline", "note": "aniline + OH* → C₆H₆N* + H₂O, up to 4.2 per nm².", "r²SCAN+rVV10": -0.43, "rev-vdW-DF2": -0.37, "optB88-vdW": -0.49, "HSE06-D3(BJ)": -0.61}, {"member": "hexyne [3-hexyne]", "note": "hexyne + H* → C₆H₁₁*, up to 2.8 per nm². Its own record lists a doubt.", "r²SCAN+rVV10": -1.78, "rev-vdW-DF2": -1.57, "optB88-vdW": -1.74, "HSE06-D3(BJ)": -1.8}]}]}